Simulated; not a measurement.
{"formula": "Ta2CuZn", "space_group": "P4mm", "property": "relaxed structure and formation energy", "method": {"name": "r²SCAN", "program": "dft", "known_error": "On alloys and other crystals with few anions or none in our tests, it missed measured formation enthalpies by 0.05 eV per atom and volumes by 1.5% on average. Its competing phases and elements may have used any of our builds. Put on one zero, their energies agreed within 0.13 meV per atom in nine of ten, but about one magnetic run in fifty ended in another state."}, "notes": ["A learned potential took the relaxation's first steps, and DFT finished it. No distortion of lower symmetry was looked for, except any that an order of spins or orbitals brings, so the crystal may be unstable against one.", "The values with spin–orbit coupling rest on a further run, with no atom moved. All the others leave it out.", "The hull is built from a list of measured and predicted phases of these elements, in the same method. Most of those were relaxed by a learned potential and then loosely by DFT, which in a few left the potential's cell as it was.", "In our tests the cohesive energies of 22 transition metals missed by 0.4 eV per atom on average, and a compound carries its elements' errors in proportion.", "The states at the Fermi level are averaged over about 0.1 eV.", "A label such as Ta1 counts that element's sites, in the structure's order.", "The formation energy is relative to bcc Ta, fcc Cu and hcp Zn.", "Our list of phases has no other structure of this formula, so none was compared."], "values": {"formation_energy_eV_per_atom": -0.013, "energy_above_hull_meV_per_atom": 65, "cohesive_energy_eV_per_atom": 5.33, "band_gap_eV": 0.0, "states_at_fermi_level_per_eV_per_atom": 0.61, "unenhanced_sommerfeld_coefficient_mJ_per_K2_per_mol_of_atoms": 1.45, "density_g_per_cm3": 13.3, "volume_Å3_per_atom": 15.32, "magnetic_order": "none", "formation_energy_with_spin_orbit_eV_per_atom": -0.013, "band_gap_with_spin_orbit_eV": 0.0, "states_at_fermi_level_with_spin_orbit_per_eV_per_atom": 0.62, "dimensions_of_bonding": 3, "is_polar": true, "nearest_neighbours_Å": {"Cu–Zn": 2.53, "Ta–Cu": 2.75, "Ta–Ta": 2.8}, "neighbours": {"Ta1": "8 Ta (4 at 2.80 and 4 at 3.05 Å) and 4 Zn at 2.83 Å [cuboctahedron]", "Ta2": "4 Cu at 2.75 Å and 8 Ta (4 at 2.80 and 4 at 3.05 Å)", "Cu": "4 Zn at 2.53 Å, 4 Ta at 2.75 Å and 4 Cu at 2.80 Å [cuboctahedron]", "Zn": "4 Cu at 2.53 Å, 4 Zn at 2.80 Å and 4 Ta at 2.83 Å [cuboctahedron]"}, "lowest_mixture_of_other_formulas": [{"formula": "Ta4Zn3", "space_group": "P6/mmm", "share_of_atoms": 0.389, "formation_energy_eV_per_atom": -0.128, "structure_is_from": "Alexandria"}, {"formula": "Cu3Zn", "space_group": "Pm-3m", "share_of_atoms": 0.333, "formation_energy_eV_per_atom": -0.076, "structure_is_by_analogy": true}, {"formula": "Ta", "space_group": "P-42_1m", "share_of_atoms": 0.278, "formation_energy_eV_per_atom": -0.01, "lies_below_the_elements_reference": true, "structure_is_from": "the Materials Project"}], "energy_above_that_mixture_meV_per_atom": 65}, "structure": {"cell": {"a": 2.798, "c": 7.824}, "sites": [["Ta", "1a", 0, 0, 0], ["Ta", "1b", 0.5, 0.5, 0.2962], ["Cu", "1a", 0, 0, 0.5399], ["Zn", "1b", 0.5, 0.5, 0.7407]], "relaxed_in": "r²SCAN", "before_relaxation": {"source": "a calculated one from the Alexandria database", "space_group": "P4mm", "cell": {"a": 2.813, "c": 7.952}, "sites": [["Ta", "1a", 0, 0, 0], ["Ta", "1b", 0.5, 0.5, 0.2921], ["Cu", "1a", 0, 0, 0.5354], ["Zn", "1b", 0.5, 0.5, 0.7411]]}}, "notes_on_the_results": {"notes": ["No lower state came from starting with parallel or opposed spins. The first, coarse run had moments, which died in the relaxation."]}, "run_times": {"relaxation_and_ground_state": ["The learned potential PET-MAD, first guess at the structure, which DFT may not use (4 atoms): 12 s on 4 vCPUs (AMD EPYC).", "r²SCAN single point, 13 runs: from 5 s (4 atoms, 648 k-points, light settings) to 34 s (8 atoms, 300 k-points, spin-polarised, light settings) on 4 vCPUs (AMD EPYC), summing to 2.8 min.", "r²SCAN relaxation, 2 runs (4 atoms, 588 k-points, spin-polarised, 5 steps): 21 to 22 s each on 4 vCPUs (AMD EPYC).", "r²SCAN relaxation (4 atoms, 3,468 k-points, 6 steps): 16 s on 16 vCPUs (AMD EPYC).", "r²SCAN single point with band energies (4 atoms, 726 k-points, bands at 328 k-points): 15 s on 4 vCPUs (AMD EPYC).", "r²SCAN single point with density of states (4 atoms, 2,250 k-points): 18 s on 4 vCPUs (AMD EPYC).", "r²SCAN+SOC single point with density of states (4 atoms, 2,250 k-points): 20 s on 16 vCPUs (AMD EPYC).", "Together these used 26 vCPU-minutes."]}}